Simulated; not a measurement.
{"formula": "Cs4EuBr6", "space_group": "R-3c", "property": "band gap", "method": {"name": "HSE06, without phonons or spin–orbit coupling", "program": "our DFT code", "known_error": "In our tests on three rock-salt chalcogenides of divalent europium, HSE06's gap was 1 to 1.5 eV narrower than the measured one, and we have no test on its other compounds."}, "notes": ["With divalent europium this gap depends on the code: VASP's is usually about 0.3 eV narrower than our DFT code's.", "HSE06 with spin–orbit coupling isn't set up here for magnets.", "The remaining notes are on the crystal's structure and ground state.", "r²SCAN can make the volume of a compound of divalent Eu 5% too small.", "r²SCAN puts europium's filled 4f states too high, so the real gap may be much wider than r²SCAN's.", "r²SCAN+rVV10 can choose the wrong magnetic order, or give one to a crystal that really has none."], "caution": "The crystal's structure or ground state is in some doubt; see the notes after the results.", "values": {"band_gap_eV": 3.18, "gap_type": "direct", "valence_top_at": "Γ", "conduction_bottom_at": "Γ", "least_direct_gap_eV": 3.18, "band_gap_with_spin_orbit_eV": null}, "structure": {"cell": {"a": 13.605, "c": 17.289}, "sites": [["Cs", "6a", 0, 0, 0.25], ["Cs", "18e", 0.3735, 0, 0.25], ["Eu", "6b", 0, 0, 0], ["Br", "36f", 0.0279, 0.1925, 0.3989]], "relaxed_in": "r²SCAN+rVV10", "starting_structure": "a guess, made by putting other elements into another crystal's structure, and relaxing or resizing it with learned potentials"}, "ground_state": {"method": "r²SCAN+rVV10", "program": "our DFT code", "energy_above_hull_meV_per_atom": 9, "band_gap_eV": 1.15, "magnetic_order": "ferromagnetic", "kind_of_order_is_decided_in_this_method": false}, "notes_on_the_results": {"notes": ["Both edges belong to the majority spin.", "The remaining notes are on the crystal's structure and ground state.", "The magnetic order is undecided, since the lowest states are too close to rank with confidence. The spins lie 8.4 Å or more apart and hardly couple, so they would be paramagnetic at all but the lowest temperatures."]}, "run_times": {"this_property": ["Our DFT code, HSE06 single point with band energies (22 atoms, 2×2×2 k-mesh, bands at 1 k-point, spin-polarised): 54 s on 32 vCPUs (Intel Xeon)."]}}